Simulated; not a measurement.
{"formula": "Ba2CuWO6", "space_group": "I4/mmm", "property": "Bader charges", "method": {"name": "r²SCAN, with Bader's analysis of the density", "program": "our DFT code", "known_error": "In our tests on over 100 crystals, our DFT code's and VASP's mean charges of an element differed by 0.01 e in the median, and by about 0.3 e at most, in perchlorates, where our DFT code's match a calculation with all the electrons."}, "notes": ["A Bader charge is not an oxidation state: in a salt it's usually smaller, and in an alloy it also counts how the atoms share the space.", "Our own script averages the atoms' charges, and gives any maximum of the density on a bond between two like atoms of a non-metal or metalloid to those atoms.", "The values leave out spin–orbit coupling.", "The remaining notes are on the crystal's structure and ground state.", "A measured crystal that otherwise matches it is reported with a distortion to a lower symmetry, which the calculated one lacks.", "r²SCAN can choose the wrong magnetic order, or give one to a crystal that really has none."], "caution": "The crystal's structure or ground state is in some doubt; see the notes after the results.", "values": {"mean_charges_e": {"Ba": 1.61, "Cu": 1.25, "W": 3.07, "O": -1.26}, "mean_basin_volumes_Å3": {"Ba": 21.3, "Cu": 9.3, "W": 8.5, "O": 12.4}}, "structure": {"cell": {"a": 5.543, "c": 8.779}, "sites": [["Ba", "4d", 0, 0.5, 0.25], ["Cu", "2a", 0, 0, 0], ["W", "2b", 0, 0, 0.5], ["O", "4e", 0, 0, 0.2821], ["O", "8h", 0.2536, 0.2536, 0]], "relaxed_in": "r²SCAN", "starting_structure": "a calculated one from the Materials Project"}, "ground_state": {"method": "r²SCAN", "program": "our DFT code", "energy_above_hull_meV_per_atom": 12, "magnetic_order": "antiferromagnetic"}, "notes_on_the_results": {"notes": ["The remaining notes are on the crystal's structure and ground state.", "Without a U, the gap in r²SCAN of a compound with moments on an open d shell can be several times too narrow."]}, "run_times": {"this_property": ["Our DFT code, r²SCAN single point with Bader charges (20 atoms, 192 k-points, spin-polarised): 26 s on 16 vCPUs (AMD EPYC)."]}}